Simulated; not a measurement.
{"formula": "ScHfRuAl", "space_group": "P4mm", "property": "optical response and colour of a metal", "method": {"name": "r²SCAN", "program": "dft", "known_error": "In our tests on 21 metals, its reflectance near 633 nm missed the measured one by 4 percentage points in the median, but by 19 to 28 in copper, TiN and AuAl₂, and in an earlier test by 38 in VN."}, "notes": ["The spectrum is that of independent particles, without local fields or spin–orbit coupling. The free electrons' damping isn't calculated, but taken as 0.1 eV. The transitions between bands are smeared by 0.1 eV, and their lifetimes, which would smooth peaks and dips, are left out.", "A reflectance is a flat surface's at normal incidence, and the colour is that of its mirror reflection in daylight. They and ε are means over polarisations. The film is free-standing and has that mean ε, and the sunlight is AM1.5G. The sphere is far smaller than the wavelength, and a value for a range is a mean over photon energy.", "The lowest plasmon is taken as the first energy at which ε₁ rises through zero with an ε₂ under 2, or under 5 if that zero is sharp. The strongest peak of energy loss can lie far higher. Over 8 eV ε₁ often grazes zero, so the plasmon can be many eV wide, and another zero could have counted. Its energy hasn't been tested against measurement."], "values": {"unscreened_plasma_energy_of_free_electrons_eV": 2.32, "least_unscreened_plasma_energy_over_polarisations_eV": 1.97, "polarisation_of_plasmon_and_onset": "along c", "lowest_plasmon_eV": 14.02, "interband_onset_eV": null, "reflectance_percent": {"450 nm": 55, "550 nm": 56, "633 nm": 55, "650 nm": 55}, "permittivity_at_633_nm": {"ε1": 13, "ε2": 29}, "interband_ε2": {"0.5 eV": 25, "0.75 eV": 27, "1 eV": 24, "1.25 eV": 27, "1.5 eV": 28, "2 eV": 29, "3 eV": 19, "5 eV": 11}, "colour_CIELAB": {"L*": 80, "a*": -1, "b*": 1, "C*": 1}, "sunlight_absorbed_by_an_opaque_piece_percent": 45, "daylight_through_a_10_nm_film_percent": 15, "width_of_hyperbolic_range_eV": 0.0, "absorption_of_a_small_sphere_in_water_um2_per_um3": {"400 to 700 nm": 10, "700 to 1350 nm": 3.1}, "mean_interband_ε2_from_800_to_2500_nm": 27}, "structure": {"cell": {"a": 3.267, "c": 6.652}, "sites": [["Sc", "1a", 0, 0, 0], ["Hf", "1a", 0, 0, 0.4688], ["Ru", "1b", 0.5, 0.5, 0.2397], ["Al", "1b", 0.5, 0.5, 0.7318]], "relaxed_in": "r²SCAN", "starting_structure": "a calculated one from the Alexandria database"}, "ground_state": {"method": "r²SCAN", "program": "dft", "energy_above_hull_meV_per_atom": 52, "magnetic_order": "none"}, "notes_on_the_results": {"notes": ["The free electrons' plasma energy is 2.32 eV (2.0 across c and 2.9 along c). The plasmon is given for light polarised along c, where the crystal conducts best. That polarisation's ε₁ first rises through zero at 0.39 eV, but with an ε₂ of 30 that is too damped to count as a plasmon. The lowest zero that is sharp, or has little loss, is the plasmon at 14.02 eV.", "Up to 8 eV, the mean ε₂ of the transitions between bands has local peaks of 29 at 0.7 eV and 30 at 2.0 eV. For light polarised along c, the ε₂ of the transitions between bands is already over 1 at 0.3 eV, the lowest energy that is looked at, so no onset is given. A clear window, in which it stays under 1 just above the plasmon, is looked for only where the plasmon lies under 5 eV.", "The absorption of a small sphere of it in water has no strong, clear peak between 0.5 and 5 eV, but rises to 48 μm² per μm³ by 5 eV. The sphere's plasmon needs ε₁ near −3.5 and a small ε₂.", "From 2.45 eV to 2.85 eV, ε₁ is negative for one polarisation and positive for another, and that is the widest of several such stretches. But to count as hyperbolic it has to be larger in size than ε₂ in both, and no such range is 0.05 eV wide. Within that stretch it comes nearest at 2.55 eV, where ε is 2.7 + 26i across c and −2.7 + 24i along c."]}, "run_times": {"this_property": ["r²SCAN single point with independent-particle optics (4 atoms, 800 k-points, 400-point k-mesh for the optics, 66 bands, k·p interpolation between the k-points): 55 s on 4 vCPUs (Intel Xeon)."]}}